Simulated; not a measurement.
{"formula": "MgSn3", "space_group": "P6_3/mmc", "property": "orbital make-up of the electronic states", "method": {"name": "r²SCAN, with Löwdin's projections of the states", "program": "our DFT code", "known_error": "In our tests on 61 crystals, our DFT code and VASP agreed within 0.05 eV on a centre and 1 point on a share nine times in ten, but another choice of orbitals often changes a share by 10 to 60% of itself, and typically moves a centre by 0.1 eV, or by 0.3 for an early metal's d and 0.7 for a metal's p."}, "notes": ["Our DFT code projects the states on free atoms' orbitals, made orthogonal by Löwdin's method, and our own script averages over energy, so counts and shares are approximate.", "A shell's centre is the mean energy of the middle 80% of its filled states, over all its element's atoms, and its marks are the means around their 10% and 90% points. Its count includes its share of the bonds, so a formally empty shell has one too.", "Energies are from the Fermi level, and states are counted down to −17 eV. A shell may have gaps between its marks, so its centre is a mean and needn't be a level. Weight in a distant band can pull a mark far out, and the centre too.", "Densities of states are of both spins, and are converged to about 5%, except beside narrow peaks and in dips. Those at the Fermi level are averaged over about 0.1 eV, so beside a steep edge they take in its tail.", "The rest of the states lies in shells that aren't named, such as most elements' outer s, or in no orbital, as between the atoms. Most metals' empty p shells aren't projected on, so their neighbours' counts and shares take in part of that weight.", "These states are calculated without spin–orbit coupling, which would split Sn 5p.", "The remaining notes are on the crystal's structure and ground state.", "r²SCAN puts grey tin, the reference for Sn, about 0.1 eV per atom too far below white tin, the metal (against the real difference in Mehl et al., arXiv:2010.07168). So a metal's formation energy can be about 0.1 eV too high for each Sn atom, as our fit to measured intermetallics also finds, with a wide scatter. That changes its energy above the hull only where elemental Sn is a competing phase."], "caution": "The crystal's structure or ground state is in some doubt; see the notes after the results.", "values": {"filled_shells": {"Sn 5s": {"electrons_per_atom": 1.7, "centre_eV": -6.68, "lower_mark_eV": -10.0, "upper_mark_eV": -1.7}, "Sn 5p": {"electrons_per_atom": 2.6, "centre_eV": -3.3, "lower_mark_eV": -8.1, "upper_mark_eV": -0.6}}, "states_at_the_fermi_level_per_eV_per_atom": 0.48, "mean_states_per_eV_per_atom_in_ranges_from_the_fermi_level": {"−1.5 to 0 eV": 0.46, "−0.3 to 0 eV": 0.52, "0 to 0.3 eV": 0.46, "0 to 1.5 eV": 0.49}, "shares_at_the_fermi_level_percent": {"Sn 5p": 69, "Sn 5s": 14, "the rest": 16}, "states_at_the_fermi_level_per_eV_per_atom_of_its_element": {"Sn 5s": 0.092, "Sn 5p": 0.45}}, "structure": {"cell": {"a": 6.523, "c": 5.536}, "sites": [["Mg", "2c", "1/3", "2/3", 0.25], ["Sn", "6h", 0.832, 0.664, 0.25]], "relaxed_in": "r²SCAN", "starting_structure": "a calculated one from the Materials Project"}, "ground_state": {"method": "r²SCAN", "program": "our DFT code", "energy_above_hull_meV_per_atom": 199, "magnetic_order": "none"}, "notes_on_the_results": {"notes": ["Within 1.5 eV of the Fermi level the density of states, per eV and atom and averaged over about 0.1 eV, is highest (0.56) at +0.70 eV. Within 1.5 eV of the Fermi level it is lowest (0.34) at −0.50 eV.", "The remaining notes are on the crystal's structure and ground state.", "Another structure of this formula, one from the Materials Project in space group Pm-3m, lies 12 meV per atom below the crystal."]}, "run_times": {"this_property": ["Our DFT code, r²SCAN single point with density of states (8 atoms, 7×7×7 k-mesh, 12×12×12 k-mesh for the density of states): 19 s on 16 vCPUs (Intel Xeon)."]}}